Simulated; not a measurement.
{"material": "amorphous SiO₂/largely crystalline HfO₂ with an oxide layer of B, at 10.9×10¹⁴ cations/cm²", "family": "thinner and thicker dipole layers between amorphous silica and largely crystalline hafnia", "design": {"dopant": "B", "codopant": null, "share": 50, "cations": 12}, "added_cations_1e14_per_cm2": {"B": 10.88}, "method": "Learned potentials made this structure. NEP89 quenched the two films, and PET-MAD relaxed them, and then, with every mass set to 25 u, melted the middle of the stack at 5000 K, held it at 3200 K for 4.5 ps, cooled it to 1400 K in 9 ps and then to 100 K, and relaxed it. r²SCAN at 500 eV (PAW, Γ point, dipole correction) then relaxed it for up to 12 steps, towards 0.12 eV/Å. Atoms tagged 0 stayed where the potentials put them, and those tagged 2 moved as one body. The undoped stacks' and crystalline oxides' values were calculated beforehand in the DFT code, with the same PAW files. A threshold shift is the vacuum step of a blank, which is the same stack with a layer of HfO₂, less this stack's. The blank's layer has as many cations as this one. What HSE06 adds to the blank is taken from a blank with eight. No cell was tested for whether bonds still join the silica to the hafnia.", "check_against_measurements": "At this dose the method failed its check. With La, Al and Y, mean shifts from the blank were 0.37 V off, where predicting no shift gives 0.29, though the three came out in the measured order. From the stack with no layer, which wasn't the check's zero, they were 0.20 V off. The measured values were interpolated or scaled from other doses, and the other elements and quantities are unchecked at this one. No measured shift was compared for B.", "limits": "There is no silicon channel, gate metal or fixed charge, and the layer was put at the interface by hand. The potentials have no explicit long-range electrostatics. PET-MAD's energies favour large dipoles more than r²SCAN's do, so it probably exaggerates differences between layers. The slab's free faces can set its gap. The melt's height is fixed by an assumed volume for each oxide, which the added thickness mostly repeats.", "note": "This is one small glass. Its step scatters from glass to glass by 0.6 to 1.2 V, depending on the layer, so only the mean of many is a prediction. A state's shares are as the DFT code divides it among the atoms, and another division would give other shares.", "zero_of_the_shifts": "The blank only adds HfO₂ to HfO₂, which should shift nothing, yet its vacuum step lies 0.41 ± 0.05 V from that of the stack with no layer, for an unknown cause. So the zero of these shifts is unsure by about that much, and those from the blank were mostly more negative than the measured ones. This layer's mean shift is negative from the blank and positive from the stack with no layer, so the calculation doesn't show which way it moves a threshold.", "threshold_shift_of_all_cells_V": {"mean": -0.184, "standard_error": 0.105, "cells": 127, "mean_from_the_stack_with_no_layer": 0.22}, "r2SCAN": {"vacuum_step_hafnia_less_silica_eV": -0.796, "slab_gap_eV": 3.863, "highest_filled_state_shares": {"O": 0.93, "Si": 0.0, "Hf": 0.07, "B": 0.0}, "lowest_empty_state_shares": {"O": 0.37, "Si": 0.0, "Hf": 0.61, "B": 0.02}, "threshold_shift_V": -0.272, "largest_force_left_eV_per_angstrom": 0.12, "dopants": {"B": {"effective_coordination_number": 2.97, "oxygen_bond_angstrom": 1.368, "share_of_its_oxygens_on_Si": 0.19, "share_of_its_oxygens_on_Hf": 0.65}}, "Si_O_Si_bridges": 44, "oxygens_on_one_Si": 8, "O_O_bonds": 0}, "structure_from_the_learned_potentials": {"cell_angstrom": [10.5, 10.5, 30.0], "elements": "O O Si O Si O Si O O O O Si O Si O O Si O O O O O O Si O O O O Si O O O Si Si Si O O Si O O Si O Si O O Si Si O O Si O Si Si O Si Si O O O O O O O O O O O Si O O Si Si Hf O O Hf O Hf Hf O O O O O O Hf O Hf O O O O O Hf Hf O Hf Hf O O Hf Hf O O Hf Hf Hf O O Hf O Hf O O O O O O Hf Hf O O O Hf O Hf O O O O O O O O O O O O Hf O O O Hf Hf O B O B B O B B O B B B B O O O B O O B O B O O O O O O O O", "tags": "111000110001001010101111110011110111101001001100010100001011100110110101222222112212222211212222122111211211212111222212121211211121111121121121111111111111111111111111111111", "positions_angstrom": [[6.568, 2.424, 10.525], [2.854, 5.581, 10.206], [1.38, 6.008, 10.737], [10.055, 2.446, 9.208], [4.059, 4.326, 6.258], [10.076, 6.903, 8.05], [4.591, 7.185, 13.416], [8.288, 1.755, 12.854], [9.13, 8.247, 6.172], [6.52, 6.773, 8.013], [8.006, 0.011, 6.104], [4.785, 9.065, 10.892], [5.602, 4.932, 6.192], [1.937, 6.441, 5.95], [1.15, 7.433, 10.007], [5.473, 0.71, 6.841], [7.008, 5.477, 12.433], [7.048, 4.171, 8.245], [7.75, 6.916, 12.506], [9.766, 10.467, 7.956], [8.934, 0.562, 10.476], [5.534, 7.917, 10.059], [3.626, 9.629, 9.893], [3.072, 0.639, 9.625], [4.834, 4.098, 9.825], [10.013, 7.919, 12.252], [3.003, 5.303, 5.412], [2.064, 6.485, 7.576], [8.941, 0.485, 12.092], [4.64, 0.982, 21.058], [2.116, 3.261, 9.471], [5.517, 5.912, 12.944], [3.913, 1.186, 6.685], [8.517, 8.089, 11.68], [6.431, 3.913, 9.8], [5.772, 10.358, 11.168], [1.436, 6.106, 12.326], [9.46, 9.825, 6.466], [7.048, 4.974, 10.868], [7.665, 1.368, 8.298], [1.809, 9.397, 6.208], [8.103, 7.972, 10.092], [6.841, 5.403, 7.19], [6.835, 9.361, 8.217], [8.176, 9.57, 12.368], [0.607, 3.312, 10.084], [6.793, 7.977, 9.072], [0.389, 10.054, 5.683], [3.007, 0.001, 5.975], [5.44, 1.45, 11.185], [3.948, 2.685, 5.966], [3.338, 4.332, 9.306], [1.074, 7.456, 8.411], [0.328, 6.162, 5.646], [9.141, 1.09, 8.973], [9.542, 6.713, 6.524], [3.625, 2.704, 14.39], [3.537, 4.511, 7.739], [4.065, 1.643, 10.392], [4.988, 1.853, 12.709], [0.275, 4.9, 10.241], [3.166, 1.264, 8.13], [1.465, 8.93, 7.771], [0.67, 2.702, 11.594], [4.328, 8.308, 12.246], [2.218, 7.992, 5.446], [0.035, 0.376, 12.542], [8.035, 2.875, 14.047], [8.254, 5.712, 6.41], [1.628, 0.634, 10.379], [6.946, 0.243, 7.347], [1.255, 1.21, 11.864], [9.856, 8.747, 24.15], [2.852, 2.249, 22.581], [8.101, 4.653, 24.577], [8.105, 0.839, 23.062], [9.851, 2.252, 22.578], [4.603, 0.839, 23.065], [4.422, 5.053, 19.3], [9.552, 3.117, 18.577], [2.853, 7.497, 22.565], [1.104, 9.891, 24.582], [6.169, 6.88, 16.343], [8.107, 9.896, 24.583], [9.855, 4.97, 22.762], [6.355, 8.748, 24.154], [6.353, 10.224, 22.773], [1.106, 6.085, 23.045], [3.763, 1.145, 18.402], [8.01, 6.187, 20.86], [4.601, 9.895, 24.588], [3.678, 4.974, 17.405], [9.859, 7.498, 22.562], [2.855, 3.503, 24.163], [6.354, 3.506, 24.158], [8.102, 2.21, 24.534], [3.129, 1.75, 20.328], [9.853, 3.504, 24.16], [9.856, 10.224, 22.766], [5.681, 9.202, 19.689], [3.234, 1.679, 16.56], [8.156, 4.826, 19.104], [4.606, 2.208, 24.538], [7.901, 3.116, 20.39], [6.432, 7.645, 20.447], [1.104, 0.838, 23.06], [9.644, 1.956, 20.279], [4.602, 6.557, 20.802], [1.104, 7.449, 24.521], [9.904, 7.175, 20.419], [1.105, 4.647, 24.578], [10.456, 2.992, 16.725], [1.076, 1.279, 20.653], [3.306, 3.693, 20.034], [6.354, 4.971, 22.757], [8.107, 7.455, 24.516], [6.35, 2.25, 22.578], [2.856, 4.968, 22.764], [2.592, 7.79, 20.404], [8.105, 6.088, 23.043], [1.999, 4.405, 13.8], [4.606, 4.652, 24.579], [8.293, 0.543, 20.917], [2.854, 8.746, 24.153], [9.65, 0.126, 19.174], [10.095, 8.22, 14.253], [1.1, 2.204, 24.535], [1.849, 3.048, 15.74], [1.189, 6.378, 20.986], [8.397, 8.736, 20.172], [6.356, 7.501, 22.564], [4.962, 8.893, 16.942], [0.689, 8.468, 19.665], [1.332, 9.313, 17.006], [1.237, 9.156, 14.623], [9.724, 5.935, 18.967], [4.608, 7.454, 24.516], [1.232, 1.556, 17.637], [5.681, 10.424, 18.114], [2.854, 10.222, 22.769], [0.275, 4.862, 16.767], [2.775, 9.7, 19.864], [4.605, 6.087, 23.043], [1.198, 10.217, 18.721], [8.725, 9.079, 15.383], [7.782, 9.903, 15.94], [7.565, 5.158, 17.221], [6.707, 6.193, 17.357], [2.248, 5.664, 13.315], [7.741, 4.33, 13.334], [5.35, 7.976, 16.05], [2.835, 6.052, 17.509], [2.603, 1.305, 12.774], [3.742, 1.922, 13.228], [8.724, 10.057, 20.061], [6.348, 1.367, 15.425], [1.776, 9.648, 15.758], [0.044, 6.574, 15.171], [7.442, 9.944, 17.259], [2.758, 0.105, 15.638], [0.74, 5.986, 16.173], [3.21, 6.443, 13.833], [3.018, 6.71, 18.74], [6.744, 2.692, 19.664], [6.655, 2.568, 14.866], [2.469, 3.463, 14.614], [5.294, 1.266, 16.315], [1.956, 6.496, 16.584], [6.369, 6.428, 18.742], [9.259, 2.814, 15.135], [6.044, 3.861, 19.334], [7.142, 0.298, 15.088], [5.027, 8.043, 14.705], [6.581, 1.532, 19.061]]}, "structure_after_r2SCAN": {"cell_angstrom": [10.5, 10.5, 30.0], "elements": "O O Si O Si O Si O O O O Si O Si O O Si O O O O O O Si O O O O Si O O O Si Si Si O O Si O O Si O Si O O Si Si O O Si O Si Si O Si Si O O O O O O O O O O O Si O O Si Si Hf O O Hf O Hf Hf O O O O O O Hf O Hf O O O O O Hf Hf O Hf Hf O O Hf Hf O O Hf Hf Hf O O Hf O Hf O O O O O O Hf Hf O O O Hf O Hf O O O O O O O O O O O O Hf O O O Hf Hf O B O B B O B B O B B B B O O O B O O B O B O O O O O O O O", "tags": "111000110001001010101111110011110111101001001100010100001011100110110101222222112212222211212222122111211211212111222212121211211121111121121121111111111111111111111111111111", "positions_angstrom": [[6.557, 2.386, 10.482], [2.86, 5.58, 10.207], [1.394, 6.028, 10.748], [10.055, 2.446, 9.208], [4.059, 4.326, 6.258], [10.076, 6.903, 8.05], [4.621, 7.137, 13.304], [8.2, 1.696, 12.735], [9.13, 8.247, 6.172], [6.52, 6.773, 8.013], [8.006, 0.011, 6.104], [4.748, 9.033, 10.847], [5.602, 4.932, 6.192], [1.937, 6.441, 5.95], [1.174, 7.445, 10.002], [5.473, 0.71, 6.841], [7.026, 5.432, 12.369], [7.048, 4.171, 8.245], [7.782, 6.862, 12.476], [9.766, 10.467, 7.956], [8.944, 0.506, 10.449], [5.523, 7.896, 10.033], [3.6, 9.611, 9.85], [3.056, 0.628, 9.615], [4.833, 4.084, 9.828], [10.045, 7.854, 12.14], [3.003, 5.303, 5.412], [2.064, 6.485, 7.576], [8.935, 0.431, 12.06], [4.647, 0.616, 20.747], [2.107, 3.269, 9.47], [5.512, 5.868, 12.774], [3.913, 1.186, 6.685], [8.535, 8.034, 11.638], [6.427, 3.882, 9.778], [5.763, 10.303, 11.124], [1.507, 6.14, 12.332], [9.46, 9.825, 6.466], [7.098, 4.933, 10.812], [7.665, 1.368, 8.298], [1.809, 9.397, 6.208], [8.104, 7.946, 10.063], [6.841, 5.403, 7.19], [6.835, 9.361, 8.217], [8.203, 9.501, 12.348], [0.6, 3.33, 10.086], [6.793, 7.977, 9.072], [0.389, 10.054, 5.683], [3.007, 0.001, 5.975], [5.449, 1.399, 11.149], [3.948, 2.685, 5.966], [3.338, 4.333, 9.308], [1.074, 7.456, 8.411], [0.328, 6.162, 5.646], [9.141, 1.09, 8.973], [9.542, 6.713, 6.524], [3.682, 2.743, 14.299], [3.537, 4.511, 7.739], [4.065, 1.615, 10.377], [5.01, 1.778, 12.673], [0.281, 4.92, 10.264], [3.166, 1.264, 8.13], [1.465, 8.93, 7.771], [0.648, 2.706, 11.587], [4.251, 8.259, 12.169], [2.218, 7.992, 5.446], [0.023, 0.38, 12.535], [7.989, 2.796, 13.948], [8.254, 5.712, 6.41], [1.614, 0.638, 10.366], [6.946, 0.243, 7.347], [1.24, 1.217, 11.849], [9.862, 8.344, 23.845], [2.859, 1.847, 22.276], [8.108, 4.251, 24.272], [8.111, 0.437, 22.757], [9.857, 1.849, 22.273], [4.61, 0.437, 22.76], [4.456, 4.702, 19.018], [9.564, 2.845, 18.36], [2.859, 7.094, 22.26], [1.11, 9.489, 24.277], [6.206, 6.639, 16.095], [8.114, 9.493, 24.278], [9.861, 4.567, 22.457], [6.361, 8.346, 23.849], [6.359, 9.821, 22.468], [1.112, 5.682, 22.74], [3.696, 0.779, 18.171], [8.034, 5.804, 20.568], [4.607, 9.492, 24.282], [3.676, 4.569, 17.118], [9.866, 7.095, 22.257], [2.861, 3.1, 23.858], [6.36, 3.103, 23.853], [8.108, 1.807, 24.229], [3.116, 1.418, 20.101], [9.859, 3.101, 23.855], [9.862, 9.821, 22.461], [5.66, 8.845, 19.522], [3.252, 1.51, 16.379], [8.162, 4.473, 18.824], [4.612, 1.805, 24.233], [7.938, 2.777, 20.192], [6.452, 7.277, 20.169], [1.11, 0.436, 22.755], [9.656, 1.599, 20.01], [4.609, 6.167, 20.525], [1.11, 7.046, 24.216], [9.916, 6.841, 20.095], [1.111, 4.245, 24.273], [10.459, 2.749, 16.517], [1.078, 0.893, 20.382], [3.33, 3.341, 19.727], [6.36, 4.568, 22.452], [8.113, 7.052, 24.211], [6.356, 1.848, 22.273], [2.862, 4.565, 22.459], [2.604, 7.409, 20.109], [8.111, 5.686, 22.738], [1.993, 4.412, 13.803], [4.612, 4.249, 24.274], [8.306, 0.176, 20.619], [2.86, 8.343, 23.848], [9.68, -0.224, 18.883], [10.142, 8.133, 14.141], [1.106, 1.802, 24.23], [1.814, 2.832, 15.556], [1.18, 6.003, 20.669], [8.407, 8.382, 19.874], [6.362, 7.098, 22.259], [4.941, 8.602, 16.809], [0.725, 8.1, 19.323], [1.54, 9.074, 16.714], [1.356, 8.98, 14.346], [9.649, 5.68, 18.602], [4.614, 7.052, 24.211], [1.231, 1.284, 17.41], [5.601, 10.135, 18.005], [2.86, 9.82, 22.464], [0.188, 4.629, 16.51], [2.796, 9.321, 19.614], [4.611, 5.684, 22.738], [1.251, 9.886, 18.452], [8.875, 9.056, 15.336], [7.851, 9.791, 15.886], [7.491, 4.798, 16.949], [6.684, 5.868, 17.086], [2.295, 5.658, 13.319], [7.715, 4.27, 13.278], [5.422, 7.776, 15.877], [2.861, 5.672, 17.234], [2.6, 1.342, 12.73], [3.764, 1.92, 13.173], [8.741, 9.7, 19.75], [6.392, 1.269, 15.365], [1.93, 9.475, 15.468], [0.022, 6.47, 15.044], [7.383, 9.669, 17.151], [2.853, -0.014, 15.337], [0.7, 5.757, 15.975], [3.294, 6.383, 13.841], [3.074, 6.337, 18.452], [6.772, 2.368, 19.488], [6.632, 2.488, 14.799], [2.474, 3.41, 14.533], [5.308, 1.093, 16.193], [1.97, 6.146, 16.345], [6.332, 6.094, 18.462], [9.254, 2.644, 14.956], [6.086, 3.542, 19.143], [7.296, 0.276, 15.074], [5.193, 7.995, 14.53], [6.589, 1.222, 18.868]]}, "run_times": ["melt and quench of 2 cells with the learned potential PET-MAD, 64 runs (174 atoms): 2,327 to 4,877 s each on 4 vCPUs (AMD EPYC, Intel Xeon).", "r²SCAN relaxation, 128 runs (174 atoms): 106 to 581 s each on 16 vCPUs (AMD EPYC, Intel Xeon).", "HSE06 single point, 4 runs (174 atoms): 406 to 969 s each on 16 vCPUs (AMD EPYC, Intel Xeon)."]}